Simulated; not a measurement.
{"formula": "Mg2CdSeS2", "space_group": "Cmc2_1", "property": "Seebeck coefficient against doping and temperature", "of": {"carriers": "holes"}, "method": {"name": "Boltzmann equation at a constant relaxation time, on HSE06's bands with spin–orbit coupling, as our own script fitted them to its levels and r²SCAN's", "program": "The DFT code and BoltzTraP2 26.3.1", "known_error": "In our only tests with gaps over 1 eV in r²SCAN, on three oxides and TiCoSb, whose gaps reach 2.2 eV, it fell short of all 14 measured coefficients, typically by a third."}, "notes": ["BoltzTraP2 interpolated the bands from 115 k-points that symmetry leaves distinct, and misses further points near the edges by about 1 meV.", "Each mass is that of one parabolic band with as many holes and the same conductivity or Seebeck coefficient.", "The values without an axis are for grains of all orientations side by side.", "While one sign of carrier conducts, the coefficient depends on how the relaxation time changes with energy, and not on its length. The second set of values has scattering in proportion to the density of states, which in doped crystals missed measurements by more, nearly always falling short, and sometimes had the wrong sign.", "Doping only moves the Fermi level in the static crystal's bands, which is crude at 10²¹ per cm³. Phonon drag and polarons are left out, and whether the crystal can be so doped or so heated isn't calculated.", "The remaining notes are on the crystal's structure and ground state.", "The gap in r²SCAN+rVV10 is typically 20 to 30% too narrow, by our tests."], "caution": "Some of these results are doubtful; see the notes after them.", "values": {"net_doping_per_cm3": [1e+18, 1e+19, 1e+20, 1e+21], "seebeck_coefficient_microvolt_per_K": {"300 K": [615, 418, 226, 79], "600 K": [720, 522, 327, 154], "900 K": [783, 584, 388, 202]}, "seebeck_coefficient_with_scattering_by_density_of_states_microvolt_per_K": {"300 K": [546, 349, 164, 11], "600 K": [644, 446, 251, 80], "900 K": [711, 513, 316, 138]}, "seebeck_coefficient_by_axis_microvolt_per_K": {"a": {"300 K": [604, 406, 213, 46], "600 K": [694, 496, 300, 128], "900 K": [775, 576, 380, 206]}, "b": {"300 K": [622, 424, 232, 80], "600 K": [712, 514, 317, 135], "900 K": [763, 565, 367, 178]}, "c": {"300 K": [617, 420, 230, 94], "600 K": [739, 541, 346, 177], "900 K": [799, 601, 404, 215]}}, "conductivity_over_relaxation_time_1e18_per_ohm_m_s": {"300 K": [0.013, 0.13, 1.3, 9.5], "600 K": [0.0097, 0.096, 0.94, 7.7], "900 K": [0.0075, 0.075, 0.74, 6.6]}, "conductivity_over_relaxation_time_by_axis_1e18_per_ohm_m_s": {"a": {"300 K": [0.01, 0.1, 0.96, 5.7], "600 K": [0.0062, 0.061, 0.59, 4.2], "900 K": [0.0044, 0.044, 0.43, 3.6]}, "b": {"300 K": [0.014, 0.14, 1.3, 10], "600 K": [0.0099, 0.099, 0.97, 7.8], "900 K": [0.0072, 0.072, 0.71, 6.1]}, "c": {"300 K": [0.016, 0.16, 1.6, 12], "600 K": [0.013, 0.13, 1.3, 11], "900 K": [0.011, 0.11, 1.1, 10]}}, "fermi_level_below_the_valence_band_top_eV": {"300 K": [-0.12, -0.06, 0.01, 0.11], "600 K": [-0.31, -0.19, -0.06, 0.08], "900 K": [-0.52, -0.34, -0.16, 0.03]}, "conductivity_mass_in_electron_masses": {"300 K": [2.1, 2.1, 2.2, 3.0], "600 K": [2.9, 2.9, 3.0, 3.6], "900 K": [3.7, 3.8, 3.8, 4.3]}, "seebeck_mass_in_electron_masses": {"300 K": [2.6, 2.6, 2.6, 2.7], "600 K": [2.9, 2.9, 2.9, 3.2], "900 K": [3.1, 3.1, 3.1, 3.3]}, "highest_power_factor_over_relaxation_time_1e10_W_per_m_K2_s": {"300 K": 7.7, "600 K": 18, "900 K": 27}, "doping_at_that_power_factor_per_cm3": {"300 K": 3e+20, "600 K": 1e+21, "900 K": 1e+21}, "seebeck_coefficient_at_that_power_factor_microvolt_per_K": {"300 K": 152, "600 K": 154, "900 K": 202}, "gap_of_these_bands_eV": 3.36}, "structure": {"cell": {"a": 12.379, "b": 7.112, "c": 6.644}, "sites": [["Mg", "8b", 0.1739, 0.1601, 0], ["Cd", "4a", 0, 0.3201, 0.4829], ["Se", "4a", 0, 0.3205, 0.8823], ["S", "8b", 0.1735, 0.1604, 0.3684]], "relaxed_in": "r²SCAN+rVV10", "starting_structure": "a calculated one from the Alexandria database"}, "ground_state": {"method": "r²SCAN+rVV10", "program": "dft", "energy_above_hull_meV_per_atom": 59, "magnetic_order": "none"}, "notes_on_the_results": {"notes": ["The bands are r²SCAN's, corrected by a fit to HSE06's own levels at 38 k-points. Near the edges the fit misses a point that is left out of it by about 1 meV, on average.", "The bands have a gap of 3.36 eV, against a gap of 2.93 eV in r²SCAN with spin–orbit coupling.", "Within 0.3 eV of their top, the valence bands have maxima at Γ (one valley, shared by 2 bands), at the zone-boundary point k = (0, 0, 0.5) (one valley, 0.24 eV lower) and at Γ (one valley, 0.24 eV lower). Here k is in the reciprocal axes of the conventional cell. Valleys with a barrier of under 15 meV between them count as one.", "The highest power factor is sought among the dopings of 10¹⁷ to 10²¹ per cm³ that give the coefficient the carriers' own sign, and leave the Fermi level within 0.5 eV of the gap. At 600 and 900 K it is still rising at one of those limits."]}, "run_times": {"this_property": ["r²SCAN single point, 2 runs (12 atoms): 8 s (36 k-points) and 43 s (128 k-points) on 4 vCPUs.", "r²SCAN single point with band energies, 2 runs (12 atoms, 36 k-points): 18 s (bands at 4 k-points) and 36 s (bands at 63 k-points) on 4 vCPUs (Intel Xeon).", "r²SCAN+SOC single point with band energies, 4 runs (12 atoms, 36 k-points): from 18 s (bands at 8 k-points) to 64 s (bands at 74 k-points) on 16 vCPUs (AMD EPYC), summing to 2.5 min.", "Gaussian-process model of a hybrid's correction to the bands, 3 runs: 1 to 2 s each on 4 vCPUs (Intel Xeon), summing to 4 s.", "HSE06+SOC single point with band energies, 3 runs (12 atoms, 3×3×3 k-mesh, light settings): from 2.0 min (bands at 12 k-points) to 2.8 min (bands at 9 k-points) on 32 vCPUs (AMD EPYC), summing to 7.0 min.", "BoltzTraP2, band interpolation and Boltzmann transport (12 atoms, 18 bands, 115 irreducible k-points): 5 s on 4 vCPUs (Intel Xeon).", "BoltzTraP2, band interpolation and search for valleys (12 atoms, 18 bands, 115 irreducible k-points): 2 s on 4 vCPUs (Intel Xeon).", "Together these used 4.5 vCPU-hours."]}}